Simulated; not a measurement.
{"formula": "Na2TlNbS4", "space_group": "Fmm2", "property": "relaxed structure and formation energy", "method": {"name": "r²SCAN+rVV10", "program": "our DFT code"}, "notes": ["A learned potential took the relaxation's first steps, and DFT finished it. No distortion of lower symmetry was looked for, except any that an order of spins or orbitals brings, so the crystal may be unstable against one.", "The values with spin–orbit coupling rest on a further run, with no atom moved. All the others leave it out. In our tests on six compounds, our DFT code and VASP differed by 0.01 eV per atom on average in the coupling's effect on the formation energy.", "The hull is built from a list of measured and predicted phases of these elements, in the same method. Most of those were relaxed by a learned potential and then loosely by DFT, which in a few left the potential's cell as it was.", "In our tests the cohesive energies of 22 transition metals missed by 0.4 eV per atom on average, and a compound carries its elements' errors in proportion.", "Without spin–orbit coupling, which lowers free atoms of Tl, Pb, Bi and Po, the cohesive energy is too high.", "A label such as S1 counts that element's sites, in the structure's order.", "The formation energy is relative to bcc Na, hcp Tl, bcc Nb and orthorhombic S₈.", "Our list of phases has no other structure of this formula, so none was compared.", "The gap in r²SCAN+rVV10 is typically 20 to 30% too narrow, by our tests."], "caution": "Some of these results are doubtful; see the notes after them.", "structure": {"cell": {"a": 9.289, "b": 10.625, "c": 7.899}, "sites": [["Na", "8b", 0.25, 0.25, 0], ["Tl", "4a", 0, 0, 0.3716], ["Nb", "4a", 0, 0, 0.8826], ["S", "8c", 0, 0.1889, 0.7388], ["S", "8d", 0.1909, 0, 1.0625]], "relaxed_in": "r²SCAN+rVV10", "before_relaxation": {"source": "a calculated one from the Alexandria database", "space_group": "Fmm2", "cell": {"a": 10.342, "b": 10.344, "c": 8.301}, "sites": [["Na", "8b", 0.25, 0.25, 0], ["Tl", "4a", 0, 0, 0.2441], ["Nb", "4a", 0, 0, 0.7513], ["S", "8c", 0, 0.1821, 0.5928], ["S", "8d", 0.1812, 0, 0.9118]]}}, "values": {"formation_energy_eV_per_atom": -1.114, "energy_above_hull_meV_per_atom": 18, "cohesive_energy_eV_per_atom": 4.08, "band_gap_eV": 2.14, "gap_is_direct": false, "least_direct_gap_eV": 2.26, "density_g_per_cm3": 4.02, "volume_Å3_per_atom": 24.36, "magnetic_order": "none", "formation_energy_with_spin_orbit_eV_per_atom": -1.095, "band_gap_with_spin_orbit_eV": 2.14, "least_direct_gap_with_spin_orbit_eV": 2.22, "dimensions_of_bonding": 3, "is_polar": true, "nearest_neighbours_Å": {"Nb–S": 2.27, "Na–S": 2.76, "Tl–S": 3.02}, "neighbours": {"Na": "6 S (2 at 2.76, 2 at 3.06 and 2 at 3.17 Å), 2 Nb at 3.65 Å and 2 Tl at 3.67 Å", "Tl": "8 S at 3.02 to 3.53 Å and 4 Na at 3.67 Å [TlS₈ triangular dodecahedron]", "Nb": "4 S (2 at 2.27 and 2 at 2.31 Å) [NbS₄ tetrahedron, angles 103 to 121°]", "S1": "1 Nb at 2.31 Å, 4 Na (2 at 3.06 and 2 at 3.17 Å) and 2 Tl at 3.47 and 3.53 Å", "S2": "1 Nb at 2.27 Å, 2 Na at 2.76 Å and 2 Tl at 3.02 and 3.24 Å"}, "shortest_distances_of_other_pairs_Å": {"Tl–Nb": 3.86, "Na–Na": 3.95}, "lowest_mixture_of_other_formulas": [{"formula": "Na3NbS4", "space_group": "Fdd2", "share_of_atoms": 0.667, "formation_energy_eV_per_atom": -1.312, "structure_is_from": "the Materials Project"}, {"formula": "Tl3NbS4", "space_group": "I-43m", "share_of_atoms": 0.333, "formation_energy_eV_per_atom": -0.772, "structure_is_from": "the Materials Project"}], "energy_above_that_mixture_meV_per_atom": 18}, "notes_on_the_results": {"notes": ["The crystal's relaxation moved far from the starting structure.", "Through its 6 S, Na shares faces with 2 Tl, edges with 4 Na, 2 Tl and 2 Nb, and corners with 6 Na (Na–S–Na 149 to 156°), 2 Tl and 2 Nb. Through its 8 S, Tl shares faces with 4 Na, edges with 4 Na and 2 Nb, and corners with 4 Na, 8 Tl and 4 Nb. Through its 4 S, Nb shares edges with 4 Na and 2 Tl, and corners with 4 Na and 4 Tl.", "No moments survive from a start with parallel spins.", "The band gap is indirect, from the zone-boundary point k = (0.5, 0.5, 0.5) to the zone-boundary point k = (0, 0, 1). The least direct gap lies at the zone-boundary point k = (0.5, 0.5, 0.5). Here k is in the reciprocal axes of the conventional cell."], "on_the_method": {"known_error": "On compounds with a large volume per atom in our tests, it missed measured formation enthalpies by 0.06 eV per atom and volumes by 1.7% on average. Its competing phases and elements may have used any of our builds. Put on one zero, their energies agreed within 0.13 meV per atom in nine of ten, but about one magnetic run in fifty ended in another state."}}, "run_times": {"relaxation_and_ground_state": ["The learned potential PET-MAD, first guess at the structure, which DFT may not use (8 atoms): 17 s on 4 vCPUs (AMD EPYC).", "Our DFT code, r²SCAN+rVV10 single point, 2 runs (8 atoms): 10 s (32 k-points) and 17 s (4×4×4 k-mesh, spin-polarised) on 4 vCPUs (Intel Xeon).", "Our DFT code, r²SCAN+rVV10 relaxation, 2 runs (8 atoms, 4×4×4 k-mesh): 12 s (2 steps) and 40 s (13 steps) on 4 vCPUs (Intel Xeon).", "Our DFT code, r²SCAN+rVV10 relaxation (8 atoms, 6×6×6 k-mesh, 4 steps): 15 s on 16 vCPUs (Intel Xeon).", "Our DFT code, r²SCAN+rVV10 single point with band energies, 2 runs (8 atoms, 4×4×4 k-mesh): 17 s (bands at 42 k-points) and 21 s (bands at 66 k-points) on 4 vCPUs (Intel Xeon).", "Our DFT code, r²SCAN+rVV10+SOC single point with band energies (8 atoms, 32 k-points, bands at 10 k-points): 9 s on 16 vCPUs (Intel Xeon).", "Together these used 15 vCPU-minutes."]}}